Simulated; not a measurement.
{"formula": "CoNb2O6", "space_group": "Pbcn", "property": "relaxed structure and ground state", "method": {"name": "PBE0", "program": "dft", "in_general": "The crystal is relaxed with density functional theory in a plane-wave PAW code, using PBE0, a hybrid functional with a quarter of exact exchange, with spin. DFT starts from a learned potential's guess (PET-MAD or PET-OMat) where that lies near the starting structure, and from the starting structure too where the guess goes far. A few collinear magnetic orders are tried wherever a moment survives, and the relaxation keeps the starting symmetry unless such an order lowers it. All this is at 0 K, for perfectly ordered crystals, without zero-point energy, spin–orbit coupling, a Hubbard U or long-range dispersion forces. Here r²SCAN relaxes each crystal first and searches its magnetic orders. PBE0 then relaxes it again on a coarser k-mesh, and its energy is corrected to the usual mesh by the change that r²SCAN shows between the two. In HSE06, where we tested it, that leaves an error of about 2 meV per atom in an insulator, and up to 20 in a metal. Where both functionals give a crystal no moments and a gap of over 0.15 eV, and r²SCAN shows that the coarser mesh displaces its structure, that is corrected in the same way.", "caveats": ["The hcp Co that was compared keeps the crystal's symmetry. In our tests in HSE06, a state of its d orbitals with lower symmetry lay up to 0.11 eV per atom below that, though still above fcc Co."]}, "notes": ["The hcp Co that was compared keeps the crystal's symmetry. In our tests in HSE06, a state of its d orbitals with lower symmetry lay up to 0.11 eV per atom below that, though still above fcc Co."], "structure": {"cell": {"a": 14.143, "b": 5.736, "c": 5.032}, "sites": [["Co", "4c", 0, 0.1586, 0.25], ["Nb", "8d", 0.1601, 0.3195, 0.7502], ["O", "8d", 0.0792, 0.1207, 0.9061], ["O", "8d", 0.097, 0.3947, 0.4274], ["O", "8d", 0.2445, 0.374, 0.0799]], "relaxed_in": "PBE0", "starting_structure": "a measured one from the Crystallography Open Database", "before_relaxation": {"space_group": "Pbcn", "cell": {"a": 14.148, "b": 5.712, "c": 5.045}, "sites": [["Co", "4c", 0, 0.1818, 0.25], ["Nb", "8d", 0.1616, 0.3242, 0.7445], ["O", "8d", 0.0753, 0.1153, 0.8884], ["O", "8d", 0.0952, 0.3966, 0.4329], ["O", "8d", 0.2477, 0.3762, 0.0693]]}}, "values": {"volume_Å3_per_atom": 11.34, "density_g_per_cm3": 5.54, "formation_energy_eV_per_atom": -2.533, "band_gap_eV": 4.6, "least_direct_gap_eV": 4.6, "magnetic_order": "ferromagnetic", "net_spin_moment_μB_per_formula_unit": 3.0, "largest_atomic_spin_moment_μB": 2.63}, "measured": ["Measured at an unlisted temperature: a = 14.148 Å, b = 5.712 Å and c = 5.045 Å (Weitzel, Zeitschrift für Kristallographie 144, 238, 1976; COD 8103680). The relaxed volume is 0.1% larger. In the measured cell, the relaxed fractional coordinates put every atom within 0.14 Å of its measured place."], "notes_on_the_results": {"notes": ["Relaxed CoNb₂O₆: space group Pbcn, 36 atoms in the primitive cell, 11.34 Å³ per atom, 5.54 g/cm³", "Neighbours: Co has 6 O (2 at 2.07, 2 at 2.11 and 2 at 2.12 Å) [CoO₆ octahedron, angles 81 to 101°]. Nb has 6 O at 1.80 to 2.29 Å [NbO₆ octahedron, uneven bonds, angles 76 to 106°]. O1 has 1 Nb at 1.80 Å and 2 Co at 2.07 and 2.11 Å. O2 has 2 Nb at 1.90 and 2.07 Å and 1 Co at 2.12 Å. O3 has 3 Nb (1 at 1.95, 1 at 2.07 and 1 at 2.29 Å). The shortest Co–Co distance is 3.10 Å, Nb–Nb 3.26 Å and Co–Nb 3.51 Å.", "Formation energy: −2.533 eV per atom, from ferromagnetic fcc Co (space group Fm-3m; PBE0 puts this form 130 meV per atom lower than hcp Co), bcc Nb (space group Im-3m) and O₂ molecules.", "Magnetism: undecided, since PBE0 can't rank its best parallel and opposed orders. The results here are for the one that is ferromagnetic, with a net moment of 3.00 μB per formula unit (μ₀M = 0.343 T). The moments within atomic spheres, whose radii are about 0.4 of each atom's shortest bond and so grow with it, are Co 2.63, O1 0.04 μB. r²SCAN searched the magnetic orders from 12 collinear starts, and its best with opposed spins was then relaxed in PBE0, as were parallel spins. In PBE0 it lies 0.1 meV per Co below them, which is too little to rank them. In r²SCAN itself, the best order with opposed spins lies 0.6 meV per Co below parallel spins.", "r²SCAN had relaxed the crystal to 11.29 Å³ per atom.", "Band gap (PBE0): 4.60 eV, direct, at Γ. Both edges belong to the minority spin. On this structure r²SCAN's gap is 1.54 eV, and direct."]}, "run_times": {"this_calculation": ["The learned potential PET-OMat, first guess at the structure, which DFT may not use (36 atoms): 11 s on 4 vCPUs (Intel Xeon).", "r²SCAN single point, 10 runs: from 10 s (36 atoms, 18 k-points, light settings) to 44 s (36 atoms, 24 k-points, spin-polarised) on 4 vCPUs, summing to 4.8 min.", "r²SCAN single point, 14 runs (spin-polarised): from 8 s (36 atoms, 18 k-points, light settings) to 78 s (72 atoms, 48 k-points) on 16 vCPUs, summing to 8.4 min.", "r²SCAN relaxation (36 atoms, 24 k-points, spin-polarised, 6 steps): 25 s on 16 vCPUs (Intel Xeon).", "PBE0 single point (36 atoms, 6 k-points, spin-polarised): 47 s on 16 vCPUs (AMD EPYC).", "PBE0 single point (72 atoms, 3 k-points, spin-polarised): 1.9 min on 32 vCPUs (Intel Xeon).", "PBEsol+U single point, 2 runs (36 atoms, 9 k-points, spin-polarised): 13 to 22 s each on 4 vCPUs.", "PBEsol+U single point, 2 runs (72 atoms, 9 k-points, spin-polarised): 10 to 38 s each on 16 vCPUs.", "PBEsol+U search for the lowest filling of the orbitals (36 atoms, 9 k-points, spin-polarised, light settings): 3.6 min on 4 vCPUs (AMD EPYC).", "PBEsol+U search for the lowest filling of the orbitals (72 atoms, 9 k-points, spin-polarised, light settings): 5.2 min on 16 vCPUs (Intel Xeon).", "PBE0 single point (36 atoms, 6 k-points, spin-polarised): 7.2 min on 16 vCPUs (Intel Xeon).", "PBE0 single point (72 atoms, 3 k-points, spin-polarised): 21 min on 32 vCPUs (Intel Xeon).", "PBE0 relaxation (72 atoms, 3 k-points, spin-polarised, 6 steps): 6.8 min on 32 vCPUs (Intel Xeon).", "PBE0 relaxation (36 atoms, 6 k-points, spin-polarised, 6 steps): 2.2 min on 16 vCPUs (AMD EPYC).", "r²SCAN single point with band energies, 2 runs (36 atoms, 100 k-points, spin-polarised): 19 s (bands at 11 k-points) and 31 s (bands at 48 k-points) on 16 vCPUs (AMD EPYC).", "PBE0 single point with band energies (36 atoms, 18 k-points, bands at 1 k-point, spin-polarised): 89 s on 16 vCPUs (AMD EPYC).", "Together these used 24 vCPU-hours."]}}